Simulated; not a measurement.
{"formula": "LaRu3B2", "space_group": "P6/mmm", "property": "relaxed structure and formation energy", "method": {"name": "r²SCAN", "program": "dft", "known_error": "On alloys and other crystals with few anions or none in our tests, it missed measured formation enthalpies by 0.05 eV per atom and volumes by 1.5% on average."}, "notes": ["A learned potential took the relaxation's first steps, and DFT finished it. No distortion of lower symmetry was looked for, except any that an order of spins or orbitals brings, so the crystal may be unstable against one.", "The hull is built from a list of measured and predicted phases of these elements, in the same method. Most of those were relaxed by a learned potential and then loosely by DFT, which in a few left the potential's cell as it was.", "In our tests the cohesive energies of 22 transition metals missed by 0.4 eV per atom on average, and a compound carries its elements' errors in proportion.", "The states at the Fermi level are averaged over about 0.1 eV.", "The formation energy is relative to double hcp La, hcp Ru and α-rhombohedral B.", "Our list of phases has no other structure of this formula, so none was compared."], "values": {"formation_energy_eV_per_atom": -0.444, "energy_above_hull_meV_per_atom": 50, "cohesive_energy_eV_per_atom": 6.31, "band_gap_eV": 0.0, "states_at_fermi_level_per_eV_per_atom": 0.62, "unenhanced_sommerfeld_coefficient_mJ_per_K2_per_mol_of_atoms": 1.45, "density_g_per_cm3": 9.46, "volume_Å3_per_atom": 13.57, "magnetic_order": "none", "dimensions_of_bonding": 3, "is_polar": false, "nearest_neighbours_Å": {"Ru–B": 2.21, "La–La": 3.02}, "neighbours": {"La": "2 La at 3.02 Å, 12 Ru at 3.17 Å and 6 B at 3.22 Å", "Ru": "4 B at 2.21 Å, 6 Ru (4 at 2.79 and 2 at 3.02 Å) and 4 La at 3.17 Å", "B": "6 Ru at 2.21 Å and 3 La at 3.22 Å"}, "lowest_mixture_of_other_formulas": [{"formula": "LaRu2B2", "space_group": "Fddd", "share_of_atoms": 0.833, "formation_energy_eV_per_atom": -0.593, "structure_is_by_analogy": true}, {"formula": "Ru", "share_of_atoms": 0.167}], "energy_above_that_mixture_meV_per_atom": 50}, "measured": ["Measured at an unlisted temperature: a = 5.605 Å and c = 3.006 Å (Ku et al., Solid State Communications, 1980; COD 1510741). The relaxed volume is 0.4% smaller.", "Measured: volume 13.63 Å³/atom (diffraction)."], "structure": {"cell": {"a": 5.582, "c": 3.018}, "sites": [["La", "1a", 0, 0, 0], ["Ru", "3g", 0.5, 0, 0.5], ["B", "2c", "1/3", "2/3", 0]], "relaxed_in": "r²SCAN", "before_relaxation": {"source": "a measured one from the Crystallography Open Database", "space_group": "P6/mmm", "cell": {"a": 5.605, "c": 3.006}, "sites": [["La", "1a", 0, 0, 0], ["Ru", "3g", 0.5, 0, 0.5], ["B", "2c", "1/3", "2/3", 0]]}}, "notes_on_the_results": {"notes": ["The relaxed crystal is itself among the listed phases, one from the Materials Project, and the Materials Project or the COD lists a sample in its space group.", "No lower state came from starting with parallel or opposed spins."]}, "run_times": {"relaxation_and_ground_state": ["r²SCAN single point, 9 runs: from 6 s (6 atoms, 1,296 k-points) to 2.1 min (12 atoms, 294 k-points, spin-polarised, light settings) on 4 vCPUs, summing to 5.9 min.", "r²SCAN single point, 3 runs (12 atoms, spin-polarised, light settings): from 24 s (294 k-points) to 62 s (288 k-points) on 16 vCPUs, summing to 2.1 min.", "r²SCAN relaxation (6 atoms, 588 k-points, 5 steps): 26 s on 4 vCPUs (AMD EPYC).", "r²SCAN single point with band energies (6 atoms, 637 k-points, bands at 228 k-points): 8 s on 4 vCPUs (AMD EPYC).", "Together these used 60 vCPU-minutes."]}}